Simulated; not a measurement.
{"formula": "Cs2Te5", "space_group": "Cmcm", "property": "Bader charges", "method": {"name": "r²SCAN+rVV10, with Bader's analysis of the density", "program": "our DFT code", "known_error": "In our tests on over 100 crystals, our DFT code's and VASP's mean charges of an element differed by 0.01 e in the median, and by about 0.3 e at most, in perchlorates, where our DFT code's match a calculation with all the electrons."}, "notes": ["Sites are numbered by element in the order of the structure's list, and are given only where an element's atoms differ by 0.05 e or more.", "A Bader charge is not an oxidation state: in a salt it's usually smaller, and in an alloy it also counts how the atoms share the space.", "Our own script averages the atoms' charges, and gives any maximum of the density on a bond between two like atoms of a non-metal or metalloid to those atoms.", "The values leave out spin–orbit coupling.", "The remaining notes are on the crystal's structure and ground state.", "Without spin–orbit coupling, a narrow gap in r²SCAN+rVV10 of a compound of Sb, Te, Hg or Tl can be too wide as well as too narrow."], "values": {"mean_charges_e": {"Cs": 0.77, "Te": -0.31}, "charges_of_unlike_sites_e": {"Te1": 0.05, "Te2": -0.4}, "mean_basin_volumes_Å3": {"Cs": 39.1, "Te": 42.8}}, "structure": {"cell": {"a": 9.37, "b": 12.266, "c": 10.166}, "sites": [["Cs", "4c", 0, 0.0689, 0.25], ["Cs", "4c", 0, 0.711, 0.25], ["Te", "4c", 0, 0.3881, 0.25], ["Te", "16h", 0.2317, 0.3915, 0.0386]], "relaxed_in": "r²SCAN+rVV10", "starting_structure": "a calculated one from the Materials Project"}, "ground_state": {"method": "r²SCAN+rVV10", "program": "our DFT code", "energy_above_hull_meV_per_atom": 0, "magnetic_order": "none"}, "run_times": {"this_property": ["Our DFT code, r²SCAN+rVV10 single point with Bader charges (14 atoms, 60 k-points): 41 s on 4 vCPUs (AMD EPYC)."]}}